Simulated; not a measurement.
{"formula": "Nb3SiTe6", "space_group": "Pnma", "property": "plasma frequency and Fermi velocity", "method": {"name": "r²SCAN+rVV10", "program": "The DFT code and BoltzTraP2 26.3.1", "known_error": "In our tests on 28 metals, its plasma frequencies missed the measured ones by 13% in the median and were mostly too high, most of all in the magnets Fe and FeSn, at 1.7 and 2.6 times the measured."}, "notes": ["BoltzTraP2 interpolated the bands from 105 irreducible k-points. The sums over the Fermi surface are at 300 K, without spin–orbit coupling. The plasma frequency is Drude's, unscreened. All electrons are taken to have one mean free path λ, which isn't calculated. Correlations that make electrons heavier are left out.", "These are the figures of the magnetic order that is given, and can change much with that order."], "caution": "The crystal's structure or ground state is in some doubt; see the notes after the results.", "values": {"plasma_frequency_eV": 1.18, "rms_fermi_velocity_1e5_m_per_s": 2.02, "resistivity_times_mean_free_path_1e-16_ohm_m2": 76.7, "lowest_plasma_frequency_eV": 1.02, "highest_plasma_frequency_eV": 1.44, "resistivity_times_mean_free_path_along_best_axis_1e-16_ohm_m2": 50.3, "resistivity_times_mean_free_path_along_worst_axis_1e-16_ohm_m2": 107, "spin_polarisation_of_current_percent": 10}, "measured": ["The measured plasma energy is 1.18 eV, along a, at 300 K, by infrared spectroscopy, on a single crystal (Ebad-Allah et al., arXiv:2302.07554, 2023). In this crystal's measurements the axes have been renamed where needed, so that they should be the calculated cell's. The papers may name them otherwise.", "Measured: plasma energy 1.18 eV (along a, 300 K, infrared conductivity)."], "structure": {"cell": {"a": 6.382, "b": 14.154, "c": 11.582}, "sites": [["Nb", "4c", 0.0294, 0.25, 0.1883], ["Nb", "4c", 0.3047, 0.25, 0.5319], ["Nb", "4c", 0.333, 0.25, 0.8361], ["Si", "4c", 0.4244, 0.25, 0.0748], ["Te", "8d", 0.1462, 0.1219, 0.9989], ["Te", "8d", 0.1529, 0.1165, 0.6824], ["Te", "8d", 0.201, 0.1184, 0.3449]], "relaxed_in": "r²SCAN+rVV10", "starting_structure": "a measured one from the Crystallography Open Database"}, "ground_state": {"method": "r²SCAN+rVV10", "program": "dft", "energy_above_hull_meV_per_atom": 0, "magnetic_order": "ferromagnetic", "kind_of_order_is_decided_in_this_method": false}, "notes_on_the_results": {"notes": ["The plasma frequency is 1.44 eV along a, 1.04 along b and 1.02 along c, with a root mean square of 1.18.", "The resistivity times λ is 50.3 × 10⁻¹⁶ Ω m² along a, 101 along b and 107 along c, with a harmonic mean of 76.7.", "The mean plasma frequency is 0.87 eV for the majority spin and 0.79 eV for the minority spin, which add in squares. In these sums the two spins have 0.16 and 0.18 states per eV and atom, with root-mean-square velocities of 2.17 and 1.87 × 10⁵ m/s. With one relaxation time, the current's spin polarisation is 10%, in favour of the majority spin.", "The remaining notes are on the crystal's structure and ground state.", "The magnetic order is undecided, since the lowest states are too close to rank with confidence. DFT often gives a metal weak moments that the real one lacks, so this one's may not be real."]}, "run_times": {"this_property": ["r²SCAN+rVV10 single point with band energies, 7 runs (40 atoms, 96 k-points, spin-polarised): from 2.1 min (bands at 24 k-points) to 6.5 min (bands at 160 k-points) on 16 vCPUs (AMD EPYC), summing to 33 min.", "BoltzTraP2, band interpolation and Boltzmann transport, 3 runs (40 atoms, 16 bands): from 3 s (24 irreducible k-points) to 3 s (105 irreducible k-points) on 4 vCPUs (AMD EPYC), summing to 9 s.", "Together these used 8.8 vCPU-hours."]}}